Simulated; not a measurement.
{"formula": "Cs2NaLi3As2", "space_group": "Pm", "property": "band gap", "method": {"name": "HSE06, without phonons or spin–orbit coupling, but for the values that name the coupling", "program": "dft", "known_error": "In our tests on 150 semiconductors to which it gave 1 to 4 eV, HSE06 missed the measured gap by 0.3 eV on average, and was up to about 1 eV too narrow in ionic ones."}, "values": {"band_gap_eV": 1.21, "gap_type": "direct", "valence_top_at": "Γ", "conduction_bottom_at": "Γ", "least_direct_gap_eV": 1.21, "band_gap_with_spin_orbit_eV": 1.2}, "structure": {"cell": {"a": 6.803, "b": 4.612, "c": 7.158, "beta": 91.1}, "sites": [["Cs", "1a", 0, 0, 0], ["Cs", "1b", 0.1928, 0.5, 0.4687], ["Na", "1a", 0.4798, 0, 0.7888], ["Li", "1a", 0.5384, 0, 0.1858], ["Li", "1b", 0.6843, 0.5, 0.3201], ["Li", "1b", 0.6988, 0.5, 0.6922], ["As", "1a", 0.7557, 0, 0.4941], ["As", "1b", 0.4801, 0.5, 0.0139]], "relaxed_in": "r²SCAN+rVV10", "starting_structure": "a calculated one from the Open Quantum Materials Database"}, "ground_state": {"method": "r²SCAN+rVV10", "program": "dft", "energy_above_hull_meV_per_atom": 28, "band_gap_eV": 0.96, "magnetic_order": "none"}, "notes_on_the_results": {"notes": ["The gap with spin–orbit coupling is HSE06's, less the 0.01 eV that the coupling takes from the gap in r²SCAN on this structure."]}, "run_times": {"this_property": ["HSE06 single point with band energies (8 atoms, 64 k-points, bands at 2 k-points): 32 s on 16 vCPUs (Intel Xeon).", "r²SCAN single point, 2 runs (8 atoms): 9 s (48 k-points) and 38 s (180 k-points) on 4 vCPUs (Intel Xeon).", "r²SCAN single point with band energies, 2 runs (8 atoms, 48 k-points): 15 s (bands at 94 k-points) and 18 s (bands at 20 k-points) on 4 vCPUs (Intel Xeon).", "r²SCAN+SOC single point with band energies (8 atoms, 48 k-points, with a search for the band edges over many further k-points): 53 s on 16 vCPUs (Intel Xeon).", "Together these used 28 vCPU-minutes.", "Of these, the runs added for a study of the band edges with spin–orbit coupling (methods run: r²SCAN, r²SCAN+SOC) used 19 vCPU-minutes.", "A calculation may also rest on runs that weren't added for it."]}}